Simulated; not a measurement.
{"formula": "NaPaTiO5", "space_group": "C2/c", "property": "Bader charges", "method": {"name": "r²SCAN, with Bader's analysis of the density", "program": "our DFT code", "known_error": "In our tests on over 100 crystals, our DFT code's and VASP's mean charges of an element differed by 0.01 e in the median, and by about 0.3 e at most, in perchlorates, where our DFT code's match a calculation with all the electrons."}, "notes": ["A Bader charge is not an oxidation state: in a salt it's usually smaller, and in an alloy it also counts how the atoms share the space.", "Our own script averages the atoms' charges, and gives any maximum of the density on a bond between two like atoms of a non-metal or metalloid to those atoms.", "The values leave out spin–orbit coupling.", "The remaining notes are on the crystal's structure and ground state.", "Few compounds of Pa have been made, so a missing competing phase is likelier than usual.", "Where empty 5f levels set the gap, that in r²SCAN can be far narrower than a hybrid functional's, and we haven't tested it against measurement.", "With spin–orbit coupling a gap in r²SCAN is usually too narrow, so it needn't be nearer the real one than the gap without."], "structure": {"cell": {"a": 7.94, "b": 9.229, "c": 8.07, "beta": 117.16}, "sites": [["Na", "4e", 0, 0.3224, 0.25], ["Pa", "4a", 0, 0, 0], ["Ti", "4e", 0, 0.6582, 0.25], ["O", "4e", 0, 0.0737, 0.25], ["O", "8f", 0.0434, 0.2281, 0.5883], ["O", "8f", 0.1935, 0.4668, 0.873]], "relaxed_in": "r²SCAN", "starting_structure": "a calculated one from the Alexandria database"}, "values": {"mean_charges_e": {"Na": 0.9, "Pa": 3.03, "Ti": 2.25, "O": -1.24}, "mean_basin_volumes_Å3": {"Na": 9.9, "Pa": 15.9, "Ti": 8.7, "O": 19.4}}, "ground_state": {"method": "r²SCAN", "program": "our DFT code", "energy_above_hull_meV_per_atom": 73, "magnetic_order": "none"}, "run_times": {"this_property": ["Our DFT code, r²SCAN single point with Bader charges (16 atoms, 144 k-points): 15 s on 16 vCPUs (Intel Xeon)."]}}